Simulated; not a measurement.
{"formula": "Cs2CePuSe4", "space_group": "P2/m", "property": "refractive index and optical absorption", "method": {"name": "r²SCAN+rVV10 by independent particles, moved to HSE06's gap, without excitons, local fields, phonons or spin–orbit coupling", "program": "dft", "known_error": "We have no test on magnets, and in our tests on 54 other crystals with direct gaps over 1.2 eV, it missed the refractive index measured below the gap by 3% on average."}, "notes": ["Spin–orbit coupling, which is left out, splits a partly filled f shell, and may change the gap and this spectrum markedly.", "The onsets share the error of HSE06's gap. We have no test on such magnets, and in our tests on four magnetic dioxides of actinides HSE06 missed the measured gap by 0.3 eV on average.", "The remaining notes are on the crystal's structure and ground state.", "r²SCAN leaves the 4f electron of trivalent Ce at the Fermi level, which can make an insulator a metal. A partly filled 4f shell has several states in r²SCAN, and a calculation can end in one that is up to 0.1 eV per atom above the lowest.", "A partly filled 5f shell has several states in r²SCAN, and a calculation can end in one that is up to 0.1 eV per atom above the lowest, with another gap and another ranking of the magnetic orders.", "r²SCAN puts the filled 5f levels of plutonium too high and the empty ones too low, so the real gap may be much wider than r²SCAN's.", "r²SCAN+rVV10 can choose the wrong magnetic order, or give one to a crystal that really has none."], "caution": "Some of these results are doubtful; see the notes after them.", "structure": {"cell": {"a": 7.589, "b": 4.364, "c": 8.673, "beta": 106.98}, "sites": [["Cs", "1a", 0, 0, 0], ["Cs", "1e", 0.5, 0.5, 0], ["Ce", "1f", 0, 0.5, 0.5], ["Pu", "1g", 0.5, 0, 0.5], ["Se", "2m", 0.2336, 0, 0.691], ["Se", "2n", 0.2738, 0.5, 0.3114]], "relaxed_in": "r²SCAN+rVV10", "starting_structure": "a calculated one from the Alexandria database"}, "values": {"refractive_index_at_long_wavelengths": 2.12, "electronic_permittivity": 4.5, "refractive_index_at_589_nm": 2.21, "refractive_index_at_589_nm_by_polarisation": {"nearly perpendicular to the ab plane": 2.11, "at 24° from b": 2.25, "at 24° from a": 2.26}, "birefringence_at_long_wavelengths": 0.114, "birefringence_at_589_nm": 0.156, "abbe_number": null, "onset_of_direct_absorption_at_1_per_μm_eV": 2.47, "onset_above_band_gap_eV": 0.02, "onset_of_direct_absorption_at_10_per_μm_eV": 4.23, "direct_absorption_at_589_nm_per_μm": 0, "efficiency_of_an_ideal_solar_cell_0.5_μm_thick_by_direct_absorption_percent": 6.6}, "ground_state": {"method": "r²SCAN+rVV10", "program": "dft", "energy_above_hull_meV_per_atom": 2, "magnetic_order": "antiferromagnetic"}, "notes_on_the_results": {"notes": ["Every transition is moved up by 2.07 eV, which makes the least direct gap 2.47 eV, as in HSE06. That is also its band gap, to within 0.02 eV.", "The transition across r²SCAN+rVV10's least direct gap is forbidden or nearly so: its Kane energy 2|p|²/m is under 0.01 eV. No transition at that point up to 3.0 eV higher has a mean Kane energy of 1 eV.", "Some polarisation reaches 1 per μm at 2.47 eV, but from 2.73 to 3.06 eV none does, and only at 3.58 eV do they all. The first polarisation lies at 9° from a and the last along c, 81° apart. In between, the strongest absorption falls back to 0.00 per μm, at 2.86 eV.", "Up to 9 eV, the mean ε₂, smoothed by 0.1 eV, has a peak of 5.2 at 6.4 eV.", "The mean index rises by 0.0537 from 656 to 486 nm, for an Abbe number of 22.5, which doesn't count, since the crystal absorbs at or near those wavelengths.", "Sunlight (AM1.5G) offers 6.8 mA/cm² above the band gap of 2.45 eV, of which a film 500 nm thick on a mirror, with no reflection at its front, absorbs 3.4. With only the radiative loss of a perfect absorber with that gap, a film's efficiency would be 6.6%. That is as uncertain as the absorption near the edge.", "The shift exceeds the gap that it corrects, so the strength of the absorption near the edge is uncertain. Where that absorption is strong, the index is uncertain too, even at long wavelengths. In a magnet one shift for all transitions is crude, and those within an ion's own shell, which colour many such crystals, are missing. With Pu, spin–orbit coupling could lower the edge by anything from almost nothing to about 1.2 eV, and no value from this spectrum is corrected for that. If p, d or f levels of Pu form a band edge, spin–orbit coupling mixes them, which can brighten a weak or forbidden transition, though not one that parity forbids, and can shrink the spread between polarisations. r²SCAN+rVV10 misplaces the f levels of Ce and Pu, so the transitions from or to them are unreliable.", "A weaker band lies below the main absorption, and the onset at 1 per μm may be either's.", "The remaining notes are on the crystal's structure and ground state.", "The ground state's moments on plutonium are the spins alone, without the orbital moments that spin–orbit coupling brings. The real moments on plutonium, and their order, may be quite different, or they may vanish.", "The ground state's band edges weren't searched for again with spin–orbit coupling, so its gap with that may be too wide."]}, "run_times": {"this_property": ["HSE06 single point with band energies, with its SCF unconverged, 2 runs (32 atoms, 4 k-points, bands at 6 k-points, spin-polarised): 5.5 to 14 min each on 32 vCPUs (Intel Xeon).", "PBEsol+U single point, with its SCF unconverged, 2 runs (32 atoms, 4 k-points, spin-polarised): 8.8 to 15 min each on 4 vCPUs (Intel Xeon).", "PBEsol+U single point (32 atoms, 4 k-points, spin-polarised): 8.8 min on 16 vCPUs (Intel Xeon).", "PBEsol+U single point (32 atoms, 4 k-points, spin-polarised): 3.3 min on 4 vCPUs (Intel Xeon).", "PBEsol+U search for the lowest filling of the orbitals (32 atoms, 4 k-points, spin-polarised, light settings): 3.1 min on 16 vCPUs (AMD EPYC).", "HSE06 single point with band energies (32 atoms, 4 k-points, bands at 6 k-points, spin-polarised): 57 min on 32 vCPUs (Intel Xeon).", "r²SCAN+rVV10 single point with independent-particle optics, with its SCF unconverged, 2 runs (32 atoms, 40 k-points, spin-polarised): 11 min (1 k-point for the optics, 139 empty bands) and 27 min (283 empty bands) on 16 vCPUs.", "r²SCAN+rVV10 single point with independent-particle optics, 2 runs (32 atoms, 40 k-points, spin-polarised): 31 min (1 k-point for the optics, 139 empty bands) and 4.1 h (283 empty bands, k·p interpolation between the k-points) on 32 vCPUs (Intel Xeon).", "Together these used 204 vCPU-hours."]}}